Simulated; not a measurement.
{"formula": "Co2FeAl", "space_group": "Fm-3m", "property": "dilute substitutional solute", "of": {"solute": "Ir"}, "method": {"name": "r²SCAN supercell, relaxed in a fixed cell and corrected for its strain", "program": "dft", "known_error": "In pure non-magnetic metals, plain r²SCAN missed 22 measured heats of solution by 0.13 eV on average and up to 0.5, 32 changes of volume by 0.6 Å³ and up to 3.8, with transition metals' the worst, and 18 bindings with a vacancy by 0.07 eV and up to 0.2, and all three heats at saturation were 0.3 to 0.7 eV too high; no compound was checked; no magnet was checked in this functional."}, "notes": ["Those differ slightly, which adds to the error of any difference between the runs, and can by itself fail a check.", "One atom of Ir took the place of one of Co or Al or Fe in a ferromagnetic supercell of 64 atoms that repeats every 9.8 Å, and the atoms were relaxed in the fixed cell. Each of three unlike sites was calculated.", "No site between the atoms was calculated. Each relaxation kept its starting symmetry, so a lower form with less would have been missed. Zero-point motion and the entropy of vibrations are left out.", "The remaining notes are on the crystal's structure and ground state.", "r²SCAN can give a metal moments that are too large, or that the real one lacks, and can choose the wrong order."], "structure": {"cell": {"a": 5.659}, "sites": [["Co", "8c", 0.25, 0.25, 0.25], ["Fe", "4a", 0, 0, 0], ["Al", "4b", 0.5, 0.5, 0.5]], "relaxed_in": "r²SCAN", "starting_structure": "a calculated one from the Materials Project"}, "values": {"replaces": "Co", "heat_of_solution_from_its_element_eV": -1.05, "chemical_potential_of_the_replaced_atom_for_that_heat_from_its_element_eV": -0.45, "heat_of_solution_at_saturation_eV": 0.43, "change_of_volume_Å3_per_solute_atom": 5.9, "solute_moment_μB": 0.2}, "ground_state": {"method": "r²SCAN", "program": "dft", "energy_above_hull_meV_per_atom": 0, "magnetic_order": "ferromagnetic"}, "notes_on_the_results": {"notes": ["Its heat of solution on Co is −1.05 eV, counted from fcc Ir (space group Fm-3m), so dissolving it gives off heat. That is for the growth of the host that favours the solute most, with a chemical potential, counted from the element at 0 K, of −0.45 eV for Co, in equilibrium with solid CoAl from the Materials Project and solid Fe₃Al from our own calculations. It would be −0.04 eV on Al and 0.00 eV on Fe, in the growth that favours each. So those differences aren't site preferences. In a growth in which the host is poorest in Co, the Ir prefers the site of Co to that of Fe by 1.51 eV. In a growth in which the host is poorest in Al, the Ir prefers the site of Co to that of Al by 0.56 eV. In a growth in which the host is poorest in Fe, the Ir prefers the site of Co to that of Fe by 0.60 eV. At saturation the heat on Co is 0.43 eV, with chemical potentials, counted from the elements at 0 K, of −1.02 eV for Ir and 0.00 eV for Co, in equilibrium with solid Fe₃Co₄Al from Alexandria and solid CoIrAl₂ from the Materials Project. That heat depends on how stable solid Fe₃Co₄Al really is, for which only a predicted structure was used. The higher that is, the less dissolves.", "Relaxing moves the nearest atoms: 4 Fe by 0.07 Å outwards on average; 4 Al by 0.04 Å outwards on average; 6 Co by 0.01 Å outwards on average. By the cell's stress and the host's bulk modulus, each atom of Ir would swell the crystal by 5.9 Å³, or 52% of a mean atom's volume. For the fixed cell's strain, 0.02 eV has been taken off its energy there. The Ir has a moment of 0.22 μB, along the host's. It changes the crystal's net moment by −0.15 μB."]}, "run_times": {"this_property": ["Choice of a supercell: 3 s on 16 vCPUs (Intel Xeon).", "r²SCAN single point, 3 runs (4 atoms, 3,456 k-points, spin-polarised): 8 to 10 s each on 4 vCPUs, summing to 27 s.", "r²SCAN single point, 7 runs (64 atoms, spin-polarised): from 24 s (3×3×3 k-mesh) to 3.0 min (6×6×6 k-mesh) on 16 vCPUs (AMD EPYC), summing to 8.0 min.", "r²SCAN relaxation in a fixed cell, 6 runs (64 atoms, 3×3×3 k-mesh, spin-polarised): from 35 s (4 steps) to 67 s (5 steps) on 16 vCPUs (AMD EPYC), summing to 4.6 min.", "r²SCAN single point, 2 runs (64 atoms, 3×3×3 k-mesh, spin-polarised): 62 to 65 s each on 16 vCPUs (AMD EPYC).", "Together these used 4.0 vCPU-hours.", "Its runs, timed or not, include those on the perfect crystal, but not any shared ones behind its elements' energies and its competing phases."]}}